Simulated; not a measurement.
{"formula": "ScCo2Al", "space_group": "Fm-3m", "property": "altermagnetism and spin splitting", "method": {"name": "r²SCAN", "program": "dft", "known_error": "Its classing of a given order agreed with a second analysis for all 137 antiferromagnets in our tests, so it is as sure as the calculated order and structure."}, "notes": ["The remaining notes are on the crystal's structure and ground state.", "r²SCAN puts the magnetic metals Cr, Fe and Co too low in energy beside many of their compounds, so one that has been made can seem unstable, most of all where that element is among its competing phases.", "r²SCAN can give a metal moments that are too large, or that the real one lacks, and can choose the wrong order."], "caution": "The crystal's structure or ground state is in some doubt; see the notes after the results.", "values": {"is_altermagnet": false, "largest_spin_moment_within_a_sphere_μB": 0.65}, "structure": {"cell": {"a": 5.948}, "sites": [["Sc", "4a", 0, 0, 0], ["Co", "8c", 0.25, 0.25, 0.25], ["Al", "4b", 0.5, 0.5, 0.5]], "relaxed_in": "r²SCAN", "starting_structure": "a calculated one from the Open Quantum Materials Database"}, "ground_state": {"method": "r²SCAN", "program": "dft", "energy_above_hull_meV_per_atom": 4, "magnetic_order": "antiferromagnetic", "kind_of_order_is_decided_in_this_method": false}, "notes_on_the_results": {"notes": ["In the calculated order, spins are opposed in 1/3 of the Co–Co pairs at 2.97 Å and in 2/3 at 4.21 Å. The real crystal's pattern can be another.", "It isn't an altermagnet, since a translation takes one spin's atoms to the other's, which makes the two spins' bands the same at every k-point. None of the orders that were searched is one.", "The remaining notes are on the crystal's structure and ground state.", "The magnetic order is undecided, since the lowest states are too close to rank with confidence.", "In its magnetic order, a distortion strains the crystal by up to 0.6%, which is averaged out in the structure that is given."]}}